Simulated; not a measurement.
{"material": "HfGe₂ on InGaAs₂(110)", "family": "semiconductors under one contact", "design": {"semiconductor": "InGaAs2", "face": "(110)", "contact": "HfGe2"}, "name": "HfGe₂ on InGaAs₂(110)", "semiconductor": "InGaAs2", "semiconductor_face": "(110)", "contact": "HfGe2", "contact_structure": "C49", "contact_space_group": "Cmcm", "spin": "none, so any magnetic order is left out", "terminating_element": null, "segregated_element": null, "method": "Periodic cells of alternating semiconductor and contact, each with two interfaces and its own orientation of the contact, which takes the strain. The learned potential PET-MAD chose each cell's endings and arrangement. Our DFT code then relaxed all but the semiconductor's middle in r²SCAN (PAW, 480 eV). A barrier joins r²SCAN's Fermi level to the bulk's HSE06 band edges through the electrostatic potential in that middle, with spin–orbit coupling in the valence edge. It and the interface energy are means of the cell's two interfaces. The interface energy is against the bulk semiconductor and the strained contact, whose strain energy is the learned potential's, at the chemical potentials given, which are in the middle of any range that is left free, and against the pure element for any added atoms. That with no reservoir has each cell at the potentials that favour it least, of those that the two crystals allow with the difference between the two mixed elements held as given. A relaxation has settled once its forces are under 0.12 eV/Å and the next step promises under 0.03 eV, or once they are under 0.35 eV/Å and two steps have gained under 0.03 eV.", "check_against_measurements": {"summary": "The calculated electron barriers were compared with 84 published values, for cleanly laid metals and a few silicides on 16 semiconductors, and their difference between two semiconductors under one contact was 0.42 eV off (root mean square), or 0.38 eV without two partly finished cases. Diamond, SiC, GaN and ZnO were then set aside, as their barriers had been 0.6 to 1.2 eV off in separate checks of changing the contact, and on the other eleven it was 0.30 eV off, against 0.58 eV for predicting none, with barriers that were 0.16 eV too low on average, and nearly 0.4 eV on ZnS, ZnTe and CdTe. The difference between two contacts on one III–V crystal was worse than predicting none, and so was that between two nitrides or other such compounds on Si or Ge. On Ge, counting a later comparison, six of the seven contacts that were calculated under 0.35 eV measure 0.49 to 0.60. The ordered alloys, InAs, GaSb, AlSb, AlP, BP, BAs, BeTe, CdSe, the polar faces of CdS, compound contacts on any of these but Si and Ge, hole barriers, interface energies and the effect of changing the face are unchecked.", "properties": {"electron barrier": {"bar": "missed, with an error in a change of 0.42 eV, against a bar of 0.40 and 1.50 for predicting no change, once two partly finished cases are counted", "least_change_taken_as_resolved": "0.45 eV"}}, "failed": {"a barrier's change between two contacts on one III–V crystal": "an error in a change of 0.22 eV, against a bar of 0.40 and 0.17 for predicting no change", "a barrier's change between two nitrides or other such compounds on Si or Ge": "an error in a change of 0.36 eV, against a bar of 0.40 and 0.26 for predicting no change"}}, "notes": ["with one cell, the barrier is that of the arrangement found, and another search could give a different one", "arsenic's chemical potential is against its layers as r²SCAN relaxed them, which lie much further apart than in grey arsenic", "every interface is clean and at 0 K; the search lets the outer 3 to 4 Å of each crystal mix, which for a reactive metal can take up most or all of the contact, as that may be only 11 Å thick", "the search is short and can miss the lowest arrangement, and the barriers have no image lowering or band bending", "the k-mesh is shifted to leave out the zone's centre, so states at a band's very edge aren't sampled; a negative barrier means that the Fermi level lies in the band, and its size is rough", "VASP supplied the band edges' small steps from the k-mesh to the true extrema, and the spin–orbit shift", "the two mixed elements' chemical potentials differ as the energies of formation of InAs and GaAs do, or as nearly as the contact allows", "InGaAs₂ is an ordered crystal, which stands for the alloy with equal parts"], "caution": "Some of these results are doubtful; see the notes after them.", "electron_barrier_eV": -0.19, "hole_barrier_eV": 0.7, "hse06_band_gap_eV": 0.52, "interface_energy_J_per_m2": 0.67, "interface_energy_with_no_reservoir_J_per_m2": 1.11, "values_are": "means over the cells", "cells_without_a_result": 0, "barrier_standard_error_eV": 0.14, "barrier_standard_error_is": "from the 0.14 eV by which such a contact's cells usually scatter", "chemical_potentials_against_the_elements_eV": {"In": -0.36, "Ga": -0.49, "As": -0.36, "Hf": -0.72, "Ge": -0.36}, "cells": [{"contact_face": "(021)", "contact_strains_percent": [4.2, -1.1], "area_angstrom2": 98.4, "formula": "As46Ga20Ge50Hf30In21", "electron_barrier_eV": -0.19, "hole_barrier_eV": 0.7, "interface_energy_J_per_m2": 0.67, "k_mesh": [4, 4, 1], "largest_force_eV_per_angstrom": 0.103, "relaxation_settled": true, "thickest_mixed_layer_angstrom": 0.0, "contact_atoms": 80, "contact_atoms_over_3.6_angstrom_from_the_semiconductors": 55, "structure_from_the_learned_potential": {"lattice_angstrom": [[8.308, 5.92, 0.0], [-8.308, 5.92, 0.0], [0.269, -2.966, 37.39]], "species": ["Ge", "Ge", "Ge", "Ge", "Ge", "Ge", "Ge", "Ge", "Ge", "Hf", "Hf", "Hf", "Hf", "Hf", "Hf", "Ge", "As", "As", "As", "As", "As", "As", "As", "In", "In", "In", "In", "Ga", "Ga", "Ga", "Ga", "As", "As", "As", "As", "As", "In", "As", "In", "As", "In", "As", "In", "Ga", "As", "Ga", "As", "Ga", "As", "Ga", "As", "As", "In", "As", "In", "As", "In", "As", "In", "Ga", "As", "Ga", "As", "Ga", "As", "Ga", "As", "As", "In", "As", "In", "As", "In", "As", "In", "Ga", "As", "Ga", "As", "Ga", "As", "Ga", "As", "As", "As", "As", "As", "In", "In", "In", "In", "Ga", "Ga", "Ga", "Ga", "As", "As", "As", "As", "As", "As", "In", "As", "Ge", "Hf", "Hf", "Hf", "Hf", "Hf", "Hf", "Ge", "Ge", "Ge", "Ge", "Ge", "Ge", "Ge", "Ge", "Ge", "Ge", "Ge", "Ge", "Hf", "Hf", "Hf", "Hf", "Hf", "Hf", "Ge", "Ge", "Ge", "Ge", "Ge", "Ge", "Ge", "Ge", "Ge", "Ge", "Ge", "Ge", "Hf", "Hf", "Hf", "Hf", "Hf", "Hf", "Ge", "Ge", "Ge", "Ge", "Ge", "Ge", "Ge", "Ge", "Ge", "Ge", "Ge", "Ge", "Hf", "Hf", "Hf", "Hf", "Hf", "Hf", "Ge", "Ge", "Ge"], "cartesian_positions_angstrom": [[0.064, 0.563, -14.16], [-0.017, 4.433, -14.083], [0.104, 8.447, -14.067], [-5.748, 6.555, -13.4], [2.498, 8.427, -13.168], [2.349, 4.422, -13.063], [-2.301, 10.289, -12.86], [-2.471, 2.594, -12.779], [-2.445, 6.334, -12.744], [0.352, 6.36, -12.255], [0.338, 2.453, -12.262], [0.375, 10.617, -12.117], [-4.474, 4.609, -12.001], [4.077, 6.238, -12.01], [-4.285, 8.5, -12.0], [-1.474, 8.269, -11.432], [6.69, 6.736, -11.171], [-6.197, 6.688, -10.945], [2.183, 7.594, -10.836], [-0.051, 4.72, -9.816], [4.083, 4.704, -9.596], [-0.097, 10.546, -9.315], [-4.008, 4.568, -9.324], [-1.974, 2.903, -9.391], [1.993, 3.143, -9.274], [-2.223, 9.012, -9.054], [2.074, 9.22, -8.815], [-0.003, 5.826, -7.383], [4.166, 5.895, -7.295], [-4.125, 5.93, -7.254], [0.007, 11.887, -7.242], [-6.215, 7.322, -7.313], [6.246, 7.288, -7.27], [-2.057, 7.228, -7.217], [2.068, 7.19, -7.204], [-4.154, 4.557, -5.193], [2.077, 8.88, -5.193], [0.0, 10.478, -5.193], [-2.077, 8.88, -5.193], [0.0, 4.557, -5.193], [-2.077, 2.96, -5.193], [4.154, 4.557, -5.193], [2.077, 2.96, -5.193], [-4.154, 5.92, -3.116], [2.077, 7.283, -3.116], [-8.308, 5.92, -3.116], [-2.077, 7.283, -3.116], [0.0, 5.92, -3.116], [6.231, 7.283, -3.116], [4.154, 5.92, -3.116], [-6.231, 7.283, -3.116], [-4.154, 4.557, -1.038], [2.077, 8.88, -1.038], [0.0, 10.478, -1.038], [-2.077, 8.88, -1.038], [0.0, 4.557, -1.038], [-2.077, 2.96, -1.038], [4.154, 4.557, -1.038], [2.077, 2.96, -1.038], [-4.154, 5.92, 1.038], [2.077, 7.283, 1.038], [-8.308, 5.92, 1.038], [-2.077, 7.283, 1.038], [0.0, 5.92, 1.038], [6.231, 7.283, 1.038], [4.154, 5.92, 1.038], [-6.231, 7.283, 1.038], [-4.154, 4.557, 3.116], [2.077, 8.88, 3.116], [0.0, 10.478, 3.116], [-2.077, 8.88, 3.116], [0.0, 4.557, 3.116], [-2.077, 2.96, 3.116], [4.154, 4.557, 3.116], [2.077, 2.96, 3.116], [-4.154, 5.92, 5.193], [2.077, 7.283, 5.193], [-8.308, 5.92, 5.193], [-2.077, 7.283, 5.193], [0.0, 5.92, 5.193], [6.231, 7.283, 5.193], [4.154, 5.92, 5.193], [-6.231, 7.283, 5.193], [-4.122, 4.358, 7.006], [-0.026, 4.532, 7.2], [-0.046, 10.397, 7.243], [4.214, 4.701, 7.293], [2.139, 3.042, 7.272], [-2.129, 8.85, 7.29], [2.036, 8.788, 7.342], [-2.01, 2.796, 7.434], [-4.133, 5.705, 8.957], [0.632, 5.406, 9.362], [4.342, 6.085, 9.429], [-0.242, 11.465, 9.455], [-2.438, 7.34, 9.531], [2.222, 7.344, 9.685], [6.381, 7.424, 9.938], [1.733, 3.106, 9.973], [-6.219, 5.64, 10.223], [-3.902, 3.672, 10.306], [4.316, 3.44, 10.356], [-0.562, 9.571, 11.218], [-0.762, 5.399, 11.346], [2.246, 5.485, 11.91], [2.222, 9.316, 11.909], [-6.099, 7.462, 12.153], [5.816, 5.462, 12.196], [-2.425, 7.49, 12.333], [-2.488, 3.477, 12.409], [0.294, 3.516, 12.862], [0.306, 7.323, 12.846], [0.241, 11.438, 12.873], [-4.437, 5.505, 13.018], [3.85, 7.38, 13.102], [3.813, 3.518, 13.163], [6.202, 7.366, 14.13], [-2.162, 9.465, 14.174], [-2.278, 5.502, 14.263], [1.125, 5.425, 14.492], [1.134, 9.476, 14.504], [1.113, 1.552, 14.659], [-4.409, 7.446, 15.271], [-4.416, 3.497, 15.202], [3.894, 5.487, 15.243], [-0.75, 7.456, 15.519], [-0.803, 3.508, 15.58], [-0.784, 11.372, 15.592], [1.991, 7.443, 16.177], [1.987, 3.502, 16.209], [-6.318, 5.46, 16.176], [5.334, 7.447, 16.598], [-2.984, 9.422, 16.62], [-3.026, 5.467, 16.678], [-0.564, 1.529, 17.51], [-0.535, 9.403, 17.49], [-0.551, 5.487, 17.481], [-5.512, 7.454, 17.883], [2.808, 9.408, 17.854], [2.804, 5.486, 17.874], [-2.735, 7.455, 18.578], [-2.741, 3.493, 18.583], [5.555, 5.469, 18.583], [0.903, 7.429, 18.843], [0.896, 3.509, 18.843], [0.907, 11.399, 18.835], [3.653, 7.45, 19.524], [3.653, 3.477, 19.559], [-4.642, 5.504, 19.537], [-1.317, 1.522, 19.943], [-1.291, 9.419, 19.927], [-1.293, 5.465, 19.934], [1.096, 1.54, 20.816], [1.144, 9.434, 20.785], [1.122, 5.446, 20.836], [-3.795, 7.438, 21.234], [-3.839, 3.501, 21.184], [4.459, 5.454, 21.221], [-1.029, 7.435, 21.859], [-1.072, 3.492, 21.885], [7.217, 5.467, 21.868], [2.542, 7.436, 22.131], [2.576, 3.447, 22.208], [-5.738, 5.546, 22.132], [5.303, 7.464, 22.802], [-2.945, 9.474, 22.856], [-2.918, 5.432, 22.879]]}, "structure_relaxed_in_r2scan": {"lattice_angstrom": [[8.308, 5.92, 0.0], [-8.308, 5.92, 0.0], [0.231, -2.95, 37.376]], "species": ["Ge", "Ge", "Ge", "Ge", "Ge", "Ge", "Ge", "Ge", "Ge", "Hf", "Hf", "Hf", "Hf", "Hf", "Hf", "Ge", "As", "As", "As", "As", "As", "As", "As", "In", "In", "In", "In", "Ga", "Ga", "Ga", "Ga", "As", "As", "As", "As", "As", "In", "As", "In", "As", "In", "As", "In", "Ga", "As", "Ga", "As", "Ga", "As", "Ga", "As", "As", "In", "As", "In", "As", "In", "As", "In", "Ga", "As", "Ga", "As", "Ga", "As", "Ga", "As", "As", "In", "As", "In", "As", "In", "As", "In", "Ga", "As", "Ga", "As", "Ga", "As", "Ga", "As", "As", "As", "As", "As", "In", "In", "In", "In", "Ga", "Ga", "Ga", "Ga", "As", "As", "As", "As", "As", "As", "In", "As", "Ge", "Hf", "Hf", "Hf", "Hf", "Hf", "Hf", "Ge", "Ge", "Ge", "Ge", "Ge", "Ge", "Ge", "Ge", "Ge", "Ge", "Ge", "Ge", "Hf", "Hf", "Hf", "Hf", "Hf", "Hf", "Ge", "Ge", "Ge", "Ge", "Ge", "Ge", "Ge", "Ge", "Ge", "Ge", "Ge", "Ge", "Hf", "Hf", "Hf", "Hf", "Hf", "Hf", "Ge", "Ge", "Ge", "Ge", "Ge", "Ge", "Ge", "Ge", "Ge", "Ge", "Ge", "Ge", "Hf", "Hf", "Hf", "Hf", "Hf", "Hf", "Ge", "Ge", "Ge"], "cartesian_positions_angstrom": [[0.032, 0.525, -14.159], [0.081, 4.428, -14.116], [0.078, 8.448, -14.07], [-5.796, 6.527, -13.393], [2.489, 8.408, -13.175], [2.345, 4.428, -12.994], [-2.32, 10.29, -12.836], [-2.468, 2.583, -12.762], [-2.457, 6.317, -12.739], [0.322, 6.381, -12.245], [0.355, 2.388, -12.296], [0.373, 10.576, -12.134], [-4.479, 4.62, -11.989], [4.107, 6.272, -11.982], [-4.304, 8.441, -12.038], [-1.499, 8.251, -11.433], [6.713, 6.737, -11.14], [-6.204, 6.617, -10.932], [2.163, 7.588, -10.841], [-0.065, 4.806, -9.722], [4.09, 4.727, -9.56], [-0.094, 10.525, -9.297], [-3.974, 4.547, -9.305], [-1.914, 2.914, -9.369], [1.974, 3.162, -9.386], [-2.233, 8.99, -9.076], [2.094, 9.223, -8.829], [0.0, 5.85, -7.38], [4.163, 5.896, -7.304], [-4.143, 5.937, -7.27], [0.019, 11.894, -7.255], [-6.22, 7.353, -7.345], [6.246, 7.278, -7.257], [-2.075, 7.234, -7.208], [2.075, 7.202, -7.191], [-4.154, 4.557, -5.193], [2.077, 8.88, -5.193], [0.0, 10.478, -5.193], [-2.077, 8.88, -5.193], [0.0, 4.557, -5.193], [-2.077, 2.96, -5.193], [4.154, 4.557, -5.193], [2.077, 2.96, -5.193], [-4.154, 5.92, -3.116], [2.077, 7.283, -3.116], [-8.308, 5.92, -3.116], [-2.077, 7.283, -3.116], [0.0, 5.92, -3.116], [6.231, 7.283, -3.116], [4.154, 5.92, -3.116], [-6.231, 7.283, -3.116], [-4.154, 4.557, -1.038], [2.077, 8.88, -1.038], [0.0, 10.478, -1.038], [-2.077, 8.88, -1.038], [0.0, 4.557, -1.038], [-2.077, 2.96, -1.038], [4.154, 4.557, -1.038], [2.077, 2.96, -1.038], [-4.154, 5.92, 1.038], [2.077, 7.283, 1.038], [-8.308, 5.92, 1.038], [-2.077, 7.283, 1.038], [0.0, 5.92, 1.038], [6.231, 7.283, 1.038], [4.154, 5.92, 1.038], [-6.231, 7.283, 1.038], [-4.154, 4.557, 3.116], [2.077, 8.88, 3.116], [0.0, 10.478, 3.116], [-2.077, 8.88, 3.116], [0.0, 4.557, 3.116], [-2.077, 2.96, 3.116], [4.154, 4.557, 3.116], [2.077, 2.96, 3.116], [-4.154, 5.92, 5.193], [2.077, 7.283, 5.193], [-8.308, 5.92, 5.193], [-2.077, 7.283, 5.193], [0.0, 5.92, 5.193], [6.231, 7.283, 5.193], [4.154, 5.92, 5.193], [-6.231, 7.283, 5.193], [-4.123, 4.346, 6.998], [-0.007, 4.519, 7.187], [-0.034, 10.394, 7.228], [4.212, 4.697, 7.281], [2.159, 3.021, 7.292], [-2.135, 8.856, 7.29], [2.045, 8.778, 7.363], [-2.018, 2.798, 7.44], [-4.117, 5.736, 8.947], [0.639, 5.384, 9.375], [4.374, 6.061, 9.456], [-0.222, 11.445, 9.462], [-2.42, 7.362, 9.506], [2.242, 7.328, 9.67], [6.409, 7.442, 9.907], [1.716, 3.088, 9.968], [-6.183, 5.645, 10.228], [-3.885, 3.689, 10.306], [4.322, 3.442, 10.418], [-0.573, 9.566, 11.216], [-0.744, 5.415, 11.366], [2.233, 5.492, 11.933], [2.194, 9.301, 11.874], [-6.118, 7.477, 12.129], [5.856, 5.43, 12.235], [-2.403, 7.485, 12.348], [-2.464, 3.512, 12.397], [0.309, 3.515, 12.869], [0.32, 7.335, 12.848], [0.271, 11.433, 12.866], [-4.422, 5.487, 12.986], [3.842, 7.401, 13.107], [3.811, 3.511, 13.195], [6.161, 7.38, 14.138], [-2.16, 9.445, 14.206], [-2.251, 5.506, 14.254], [1.14, 5.433, 14.538], [1.144, 9.459, 14.485], [1.111, 1.541, 14.65], [-4.405, 7.457, 15.286], [-4.394, 3.468, 15.227], [3.901, 5.505, 15.246], [-0.742, 7.455, 15.543], [-0.789, 3.497, 15.56], [-0.762, 11.371, 15.576], [1.995, 7.437, 16.172], [1.984, 3.506, 16.211], [-6.305, 5.456, 16.17], [5.324, 7.438, 16.63], [-3.0, 9.427, 16.641], [-3.04, 5.469, 16.67], [-0.543, 1.521, 17.49], [-0.536, 9.416, 17.484], [-0.571, 5.473, 17.487], [-5.516, 7.447, 17.89], [2.799, 9.404, 17.856], [2.783, 5.487, 17.867], [-2.741, 7.441, 18.59], [-2.743, 3.497, 18.57], [5.552, 5.48, 18.585], [0.898, 7.435, 18.852], [0.89, 3.506, 18.852], [0.901, 11.391, 18.841], [3.652, 7.448, 19.523], [3.652, 3.491, 19.549], [-4.648, 5.484, 19.528], [-1.329, 1.53, 19.937], [-1.301, 9.431, 19.928], [-1.305, 5.455, 19.948], [1.108, 1.534, 20.782], [1.142, 9.434, 20.778], [1.127, 5.444, 20.821], [-3.83, 7.443, 21.239], [-3.846, 3.503, 21.185], [4.437, 5.439, 21.225], [-1.079, 7.436, 21.861], [-1.096, 3.479, 21.905], [7.191, 5.486, 21.868], [2.537, 7.435, 22.127], [2.546, 3.447, 22.21], [-5.756, 5.549, 22.14], [5.289, 7.46, 22.81], [-2.974, 9.441, 22.855], [-2.973, 5.46, 22.845]]}}], "notes_on_the_results": {"notes": ["in cell 1 the two interfaces together are rich in the semiconductor's anions, as the search could choose among a face's endings and add atoms; a real contact with fewer to draw on could have another barrier", "at electron barriers under 0.17 eV the Fermi level is inside r²SCAN's own conduction band, whose electrons may hold the barrier up", "the search could add or remove atoms at the chemical potentials given, as if from a reservoir, and the interface energy includes what that gained; had the two crystals been their only source, with pure elements left over or the alloy's proportions shifted, the same cells would give 1.11 J/m², or less if those elements reacted in turn", "the calculated gap is 0.2 to 0.4 eV narrower than the measured one"]}, "run_times": ["structure search with the learned potential PET-MAD (167 atoms): 1,130 s on 16 vCPUs (AMD EPYC).", "r²SCAN relaxation in our DFT code (167 atoms): 377 s on 16 vCPUs (AMD EPYC).", "r²SCAN single point in our DFT code (167 atoms): 2,454 s on 60 vCPUs (Intel Xeon)."]}